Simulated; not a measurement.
{"formula": "MgCdIn4Se8", "space_group": "R3m", "property": "orbital make-up of the electronic states", "method": {"name": "r²SCAN+rVV10, with Löwdin's projections of the states", "program": "our DFT code", "known_error": "In our tests on 61 crystals, our DFT code and VASP agreed within 0.05 eV on a centre and 1 point on a share nine times in ten, but another choice of orbitals often changes a share by 10 to 60% of itself, and typically moves a centre by 0.1 eV, or by 0.3 for an early metal's d and 0.7 for a metal's p."}, "notes": ["Our DFT code projects the states on free atoms' orbitals, made orthogonal by Löwdin's method, and our own script averages over energy, so counts and shares are approximate.", "A shell's centre is the mean energy of the middle 80% of its filled states, over all its element's atoms, and its marks are the means around their 10% and 90% points. Its count includes its share of the bonds, so a formally empty shell has one too.", "In our tests against measurement (in arXiv:1505.05245 and arXiv:2007.11150), r²SCAN put the d states of Zn and Cd 1.6 to 3.2 eV too high.", "Energies are from the valence-band top, and states are counted down to −17 eV. A shell may have gaps between its marks, so its centre is a mean and needn't be a level. Weight in a distant band can pull a mark far out, and the centre too.", "The shares of the highest filled and the lowest empty state are means over any states that are degenerate with them. Those within 0.3 eV can differ, since a flatter band nearby can outweigh that state.", "The rest of the states lies in shells that aren't named, such as most elements' outer s, or in no orbital, as between the atoms. Most metals' empty p shells aren't projected on, so their neighbours' counts and shares take in part of that weight.", "These states are calculated without spin–orbit coupling, which would split In 5p and Se 4p."], "caution": "Some of these results are doubtful; see the notes after them.", "values": {"filled_shells": {"Cd 4d": {"electrons_per_atom": 10.0, "centre_eV": -7.83, "lower_mark_eV": -8.0, "upper_mark_eV": -7.7}, "In 5s": {"electrons_per_atom": 1.0, "centre_eV": -5.68, "lower_mark_eV": -11.8, "upper_mark_eV": -3.5}, "In 5p": {"electrons_per_atom": 1.6, "centre_eV": null, "lower_mark_eV": null, "upper_mark_eV": -1.3}, "Se 4p": {"electrons_per_atom": 4.7, "centre_eV": -1.94, "lower_mark_eV": -4.7, "upper_mark_eV": -0.3}}, "shares_within_0.3_eV_of_the_valence_band_top_percent": {"Se 4p": 96, "In 5p": 1, "Cd 4d": 1, "the rest": 2}, "shares_within_0.3_eV_of_the_conduction_band_bottom_percent": {"In 5s": 47, "Se 4p": 22, "In 5p": 7, "the rest": 24}, "shares_of_the_highest_filled_state_percent": {"Se 4p": 97, "Cd 4d": 1, "In 5p": 1, "the rest": 2}, "shares_of_the_lowest_empty_state_percent": {"In 5s": 53, "Se 4p": 13, "In 5p": 6, "the rest": 28}}, "structure": {"cell": {"a": 8.031, "c": 19.495}, "sites": [["Mg", "3a", 0, 0, 0], ["Cd", "3a", 0, 0, 0.3794], ["In", "3a", 0, 0, 0.6174], ["In", "9b", 0.1715, 0.8285, 0.8295], ["Se", "3a", 0, 0, 0.2421], ["Se", "3a", 0, 0, 0.7537], ["Se", "9b", 0.1532, 0.8468, 0.0823], ["Se", "9b", 0.1802, 0.8198, 0.5784]], "relaxed_in": "r²SCAN+rVV10", "starting_structure": "a calculated one from the Alexandria database"}, "ground_state": {"method": "r²SCAN+rVV10", "program": "our DFT code", "energy_above_hull_meV_per_atom": 13, "magnetic_order": "none"}, "notes_on_the_results": {"notes": ["Part of In 5p lies far down, among the s bands, which pull its lower mark down to −12.6 eV, and can pull its centre too, which comes out at −5.31 eV, so neither is given as a value.", "At the conduction-band bottom the band is so light that few k-points lie near it, so the shares within 0.3 eV of it may be off by 10 points.", "The remaining notes are on the crystal's structure and ground state.", "In r²SCAN+rVV10, a gap as narrow as this crystal's is often half the real one, or less."]}, "run_times": {"this_property": ["Our DFT code, r²SCAN+rVV10 single point with density of states (14 atoms, 5×5×5 k-mesh, 9×9×9 k-mesh for the density of states): 66 s on 16 vCPUs (Intel Xeon)."]}}